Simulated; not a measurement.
{"formula": "K2AgVS4", "space_group": "Fddd", "property": "relaxed structure and ground state", "method": {"name": "rev-vdW-DF2", "program": "VASP 6.6.1", "in_general": "The crystal is relaxed with density functional theory in VASP, a plane-wave PAW code, using rev-vdW-DF2, a nonlocal van der Waals functional, with spin. DFT starts from a learned potential's guess (PET-MAD or PET-OMat) where that lies near the starting structure, and from the starting structure too where the guess goes far. A few collinear magnetic orders are tried wherever a moment survives, and the relaxation keeps the starting symmetry unless such an order lowers it. All this is at 0 K, for perfectly ordered crystals, without zero-point energy, spin–orbit coupling or a Hubbard U. VASP gives the energies, forces and stresses, and our own optimiser moves the atoms and the cell, with the stress corrected for the finite cutoff."}, "values": {"volume_Å3_per_atom": 25.38, "density_g_per_cm3": 2.99, "formation_energy_eV_per_atom": -1.004, "band_gap_eV": 1.27, "least_direct_gap_eV": 1.37, "magnetic_order": "none"}, "structure": {"origin_choice": 2, "cell": {"a": 5.761, "b": 12.819, "c": 21.997}, "sites": [["K", "16g", 0.125, 0.125, 0.4432], ["Ag", "8a", 0.125, 0.125, 0.125], ["V", "8b", 0.125, 0.125, 0.625], ["S", "32h", 0.0789, 0.2727, 0.9335]], "relaxed_in": "rev-vdW-DF2", "starting_structure": "a measured one from the Crystallography Open Database", "before_relaxation": {"space_group": "Fddd", "origin_choice": 2, "cell": {"a": 5.807, "b": 12.939, "c": 22.296}, "sites": [["K", "16g", 0.125, 0.125, 0.4442], ["Ag", "8a", 0.125, 0.125, 0.125], ["V", "8b", 0.125, 0.125, 0.625], ["S", "32h", 0.0781, 0.2739, 0.9324]]}}, "measured": ["Measured at an unlisted temperature: a = 5.807 Å, b = 12.939 Å and c = 22.296 Å (Bensch and Dürichen, Chemische Berichte, 1996; COD 1509426). The relaxed volume is 3.0% smaller. In the measured cell, the relaxed fractional coordinates put every atom within 0.03 Å of its measured place."], "notes_on_the_results": {"notes": ["Relaxed K₂AgVS₄: space group Fddd, 16 atoms in the primitive cell, 25.38 Å³ per atom, 2.99 g/cm³", "Neighbours: K has 8 S at 3.23 to 3.68 Å. Ag has 4 S at 2.51 Å and 2 V at 2.88 Å [AgS₄ tetrahedron, angles 94 to 118°]. V has 4 S at 2.18 Å and 2 Ag at 2.88 Å [VS₄ tetrahedron, angles 106 to 115°]. S has 1 V at 2.18 Å, 1 Ag at 2.51 Å (V–S–Ag 75°) and 4 K at 3.23 to 3.68 Å. The shortest K–Ag distance is 3.82 Å and K–V 3.82 Å.", "Formation energy: −1.004 eV per atom, from bcc K (space group Im-3m), fcc Ag (space group Fm-3m), bcc V (space group Im-3m) and orthorhombic S₈ (space group Fddd).", "Magnetism: no moments survive from a start with parallel spins.", "Band gap (rev-vdW-DF2): 1.27 eV, indirect, from a point near k = (0.48, 0, 0) to Γ. The least direct gap is 1.37 eV, at a point near k = (0.48, 0, 0). Here k is in the reciprocal axes of the conventional cell."]}, "run_times": {"this_calculation": ["VASP, rev-vdW-DF2 single point, 2 runs (16 atoms): 77 s (15 k-points, spin-polarised, light settings) and 1.9 min (75 k-points) on 32 vCPUs.", "The learned potential PET-OMat, finite-difference Hessian to precondition DFT's relaxation (16 atoms): 8 s on 4 vCPUs (AMD EPYC).", "VASP, rev-vdW-DF2 relaxation (16 atoms, 15 k-points, 4 steps): 2.7 min on 32 vCPUs (AMD EPYC).", "VASP, rev-vdW-DF2 single point with band energies (16 atoms, 32 k-points, bands at 87 k-points): 4.5 min on 32 vCPUs (AMD EPYC).", "Together these used 5.6 vCPU-hours."]}}